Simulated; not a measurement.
{"formula": "RbK2InBr4", "space_group": "P2/m", "property": "relaxed structure and formation energy", "method": {"name": "r²SCAN+rVV10", "program": "dft"}, "notes": ["A learned potential took the relaxation's first steps, and DFT finished it. No distortion of lower symmetry was looked for, except any that an order of spins or orbitals brings, so the crystal may be unstable against one.", "The hull is built from a list of measured and predicted phases of these elements, in the same method. Most of those were relaxed by a learned potential and then loosely by DFT, which in a few left the potential's cell as it was.", "A label such as K1 counts that element's sites, in the structure's order.", "The formation energy is relative to bcc Rb, bcc K, fcc In and solid Br₂.", "Our list of phases has no other structure of this formula, so none was compared.", "The gap of a halide in r²SCAN+rVV10 is typically 25 to 35% too narrow, by our tests."], "values": {"formation_energy_eV_per_atom": -1.647, "energy_above_hull_meV_per_atom": 29, "cohesive_energy_eV_per_atom": 3.05, "band_gap_eV": 3.43, "gap_is_direct": false, "least_direct_gap_eV": 3.48, "density_g_per_cm3": 3.42, "volume_Å3_per_atom": 36.34, "magnetic_order": "none", "dimensions_of_bonding": 3, "is_polar": false, "nearest_neighbours_Å": {"K–Br": 3.25, "In–Br": 3.33, "Rb–Br": 3.37}, "neighbours": {"Rb": "6 Br at 3.37 Å [RbBr₆ octahedron]", "K1": "6 Br (4 at 3.29 and 2 at 3.30 Å) [KBr₆ octahedron]", "K2": "6 Br at 3.25 Å [KBr₆ octahedron]", "In": "6 Br (2 at 3.33 and 4 at 3.34 Å) [InBr₆ octahedron]", "Br1": "3 K (1 at 3.25 and 2 at 3.29 Å), 2 In at 3.34 Å and 1 Rb at 3.37 Å", "Br2": "3 K (2 at 3.25 and 1 at 3.30 Å), 1 In at 3.33 Å and 2 Rb at 3.37 Å"}, "lowest_mixture_of_other_formulas": [{"formula": "KBr", "space_group": "Fm-3m", "share_of_atoms": 0.5, "formation_energy_eV_per_atom": -1.979, "structure_is_from": "the Materials Project"}, {"formula": "Rb3InBr6", "space_group": "Pnma", "share_of_atoms": 0.417, "formation_energy_eV_per_atom": -1.648, "structure_is_by_analogy": true}, {"formula": "In", "share_of_atoms": 0.083}], "energy_above_that_mixture_meV_per_atom": 29}, "structure": {"cell": {"a": 8.073, "b": 4.672, "c": 8.165, "beta": 109.28}, "sites": [["Rb", "1a", 0, 0, 0], ["K", "1f", 0, 0.5, 0.5], ["K", "1g", 0.5, 0, 0.5], ["In", "1e", 0.5, 0.5, 0], ["Br", "2m", 0.2515, 0, 0.7423], ["Br", "2n", 0.258, 0.5, 0.2602]], "relaxed_in": "r²SCAN+rVV10", "before_relaxation": {"source": "a calculated one from the Alexandria database", "space_group": "P2/m", "cell": {"a": 8.276, "b": 4.792, "c": 8.309, "beta": 109.36}, "sites": [["Rb", "1a", 0, 0, 0], ["K", "1f", 0, 0.5, 0.5], ["K", "1g", 0.5, 0, 0.5], ["In", "1e", 0.5, 0.5, 0], ["Br", "2m", 0.253, 0, 0.7447], ["Br", "2n", 0.2576, 0.5, 0.2586]]}}, "notes_on_the_results": {"notes": ["Through its 6 Br, In shares edges with 2 In. That count leaves out Rb and K.", "No moments survive from a start with parallel spins.", "The band gap is indirect, from the zone-boundary point k = (0, 0, 0.5) to the zone-boundary point k = (0.5, 0, 0). The least direct gap lies at the zone-boundary point k = (0.5, 0, 0). Here k is in the reciprocal axes of the conventional cell."], "on_the_method": {"known_error": "On compounds with a large volume per atom in our tests, it missed measured formation enthalpies by 0.06 eV per atom and volumes by 1.7% on average. Its competing phases and elements may have used any of our builds. Put on one zero, their energies agreed within 0.13 meV per atom in nine of ten, but about one magnetic run in fifty ended in another state."}}, "run_times": {"relaxation_and_ground_state": ["The learned potential PET-MAD, first guess at the structure, which DFT may not use (8 atoms): 12 s on 4 vCPUs (Intel Xeon).", "r²SCAN+rVV10 single point (8 atoms, 32 k-points, spin-polarised): 21 s on 4 vCPUs (Intel Xeon).", "r²SCAN+rVV10 relaxation (8 atoms, 32 k-points, 5 steps): 12 s on 4 vCPUs (Intel Xeon).", "r²SCAN+rVV10 relaxation (8 atoms, 140 k-points, 2 steps): 13 s on 16 vCPUs (Intel Xeon).", "r²SCAN+rVV10 single point with band energies (8 atoms, 32 k-points, bands at 97 k-points): 4 s on 16 vCPUs (Intel Xeon).", "r²SCAN+rVV10 single point with band energies (8 atoms, 32 k-points, bands at 36 k-points): 10 s on 4 vCPUs (Intel Xeon).", "Together these used 8.2 vCPU-minutes."]}}